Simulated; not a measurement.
{"formula": "MgSeO4", "space_group": "I-4", "property": "band gap", "method": {"name": "HSE06, without phonons or spin–orbit coupling, but for the values that name the coupling", "program": "dft"}, "notes": ["Coordinates of k are in the reciprocal axes of the conventional cell."], "structure": {"cell": {"a": 5.366, "c": 7.703}, "sites": [["Mg", "2a", 0, 0, 0], ["Se", "2c", 0, 0.5, 0.25], ["O", "8g", 0.1275, 0.2827, 0.1302]], "relaxed_in": "r²SCAN", "starting_structure": "a calculated one from the Alexandria database"}, "values": {"band_gap_eV": 6.29, "gap_type": "indirect, but nearly direct", "valence_top_at": "zone-boundary point k = (0, 0, 1)", "conduction_bottom_at": "Γ", "least_direct_gap_eV": 6.3, "least_direct_gap_at": "Γ", "band_gap_with_spin_orbit_eV": 6.28}, "ground_state": {"method": "r²SCAN", "program": "dft", "energy_above_hull_meV_per_atom": 74, "band_gap_eV": 5.02, "magnetic_order": "none"}, "notes_on_the_results": {"notes": ["The gap with spin–orbit coupling is HSE06's, less the 0.01 eV that the coupling takes from the gap in r²SCAN on this structure.", "The remaining notes are on the crystal's structure and ground state.", "The crystal lies 74 meV per atom above another structure of this formula, one from the Materials Project in space group Cmcm."], "on_the_method": {"known_error": "In our tests on 19 crystals other than halides to which it gave over 6 eV, HSE06 missed the measured gap, mostly an edge of absorption, by 0.65 eV on average, and was usually too narrow."}}, "run_times": {"this_property": ["HSE06 single point with band energies (6 atoms, 4×4×4 k-mesh, bands at 1 k-point): 5 s on 16 vCPUs (AMD EPYC).", "r²SCAN+SOC single point with band energies (6 atoms, 75 k-points, with a search for the band edges over many further k-points): 6 s on 16 vCPUs (AMD EPYC).", "Together these used 2.9 vCPU-minutes.", "Of these, the runs added for a study of the band edges with spin–orbit coupling (methods run: r²SCAN+SOC) used 96 vCPU-seconds.", "A calculation may also rest on runs that weren't added for it."]}}